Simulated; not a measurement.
{"formula": "La2Mg4RhCu", "space_group": "Amm2", "property": "electric field gradients and quadrupole couplings", "method": {"name": "r²SCAN", "program": "dft", "known_error": "In our tests on 74 crystals, 83 quadrupole couplings of various elements lay typically 10% from the measured ones, and within 25% four times in five, though small ones can be far off."}, "notes": ["The gradients are for atoms at rest. Vzz is the tensor's principal value of largest size. A coupling is the size of eQVzz/h, for the isotope's tabulated quadrupole moment Q (Stone, IAEA, INDC(NDS)-0833, 2021). A site's number counts its element's sites in the structure's order."], "caution": "Some of these results are doubtful; see the notes after them.", "structure": {"cell": {"a": 8.22, "b": 4.409, "c": 10.252}, "sites": [["La", "2a", 0, 0, 0], ["La", "2b", 0.5, 0, 0.1098], ["Mg", "4c", 0.1944, 0, 0.7096], ["Mg", "4c", 0.3016, 0, 0.3962], ["Rh", "2a", 0, 0, 0.2579], ["Cu", "2b", 0.5, 0, 0.8238]], "relaxed_in": "r²SCAN", "starting_structure": "a calculated one from the Open Quantum Materials Database"}, "values": {"sites": {"La1": {"Vzz_1e21_V_per_m2": -4.21, "asymmetry": 0.11, "isotope": "139La", "quadrupole_coupling_size_MHz": 21.0, "highest_NQR_line_MHz": 4.49}, "La2": {"Vzz_1e21_V_per_m2": -6.69, "asymmetry": 0.11, "isotope": "139La", "quadrupole_coupling_size_MHz": 33.3, "highest_NQR_line_MHz": 7.13}, "Mg1": {"Vzz_1e21_V_per_m2": 0.84, "asymmetry": 0.05, "isotope": "25Mg", "quadrupole_coupling_size_MHz": 4.05, "highest_NQR_line_MHz": 1.21}, "Mg2": {"Vzz_1e21_V_per_m2": -0.93, "asymmetry": 0.02, "isotope": "25Mg", "quadrupole_coupling_size_MHz": 4.45, "highest_NQR_line_MHz": 1.34}, "Rh": {"Vzz_1e21_V_per_m2": 14.7, "asymmetry": 0.57}, "Cu": {"Vzz_1e21_V_per_m2": 5.77, "asymmetry": 0.29, "Vzz_axis": "along c (towards a neighbouring La)", "isotope": "63Cu", "quadrupole_coupling_size_MHz": 30.7, "highest_NQR_line_MHz": 15.6}}}, "ground_state": {"method": "r²SCAN", "program": "dft", "energy_above_hull_meV_per_atom": 0, "magnetic_order": "none"}, "notes_on_the_results": {"notes": ["By Löwdin's projections, Cu's d orbitals hold 9.78 electrons, and dxy + dx²−y² − (dxz + dyz)/2 − dz² is +0.03, with z along the axis of Vzz. These counts move charge from anions to cations, so they compare only between sites with like neighbours, and to about 0.03 electron. A positive imbalance makes Vzz more positive, but uneven p orbitals, which aren't counted, often outweigh it.", "At La1, La2, Mg1, Mg2 and Rh, a coarser mesh of k-points may change the gradient by up to a quarter, or by 0.04 × 10²¹ V/m² where it is small."]}, "run_times": {"this_property": ["r²SCAN single point with electric field gradients, 2 runs (8 atoms): 22 s (1,024 k-points) and 37 s (2,240 k-points) on 16 vCPUs (AMD EPYC).", "r²SCAN single point (8 atoms, 480 k-points): 47 s on 4 vCPUs (AMD EPYC).", "Together these used 19 vCPU-minutes."]}}